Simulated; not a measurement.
{"formula": "Dy2Cu12Ga5", "space_group": "R-3m", "property": "plasma frequency and Fermi velocity", "method": {"name": "r²SCAN", "program": "Our DFT code and BoltzTraP2 26.3.1", "known_error": "In our tests on 28 metals, its plasma frequencies missed the measured ones by 13% in the median and were mostly too high, most of all in the magnets Fe and FeSn, at 1.7 and 2.6 times the measured."}, "notes": ["BoltzTraP2 interpolated the bands from 1794 irreducible k-points. The sums over the Fermi surface are at 300 K, without spin–orbit coupling. The plasma frequency is Drude's, unscreened. All electrons are taken to have one mean free path λ, which isn't calculated. Correlations that make electrons heavier are left out.", "The remaining notes are on the crystal's structure and ground state.", "Dy is calculated as trivalent, with its 4f electrons held in the core, so their moment and levels are left out. Its PAW file is pslibrary's, regenerated with an added f projector that was set by agreement with VASP."], "values": {"plasma_frequency_eV": 4.12, "rms_fermi_velocity_1e5_m_per_s": 4.72, "resistivity_times_mean_free_path_1e-16_ohm_m2": 15.0, "lowest_plasma_frequency_eV": 3.81, "highest_plasma_frequency_eV": 4.27, "resistivity_times_mean_free_path_along_best_axis_1e-16_ohm_m2": 14.3, "resistivity_times_mean_free_path_along_worst_axis_1e-16_ohm_m2": 16.6}, "structure": {"cell": {"a": 8.612, "c": 12.557}, "sites": [["Dy", "6c", 0, 0, 0.3458], ["Cu", "18f", 0.3023, 0, 0], ["Cu", "18h", 0.1639, 0.8361, 0.487], ["Ga", "6c", 0, 0, 0.0972], ["Ga", "9d", 0.5, 0, 0.5]], "relaxed_in": "r²SCAN", "starting_structure": "a calculated one from the Materials Project"}, "ground_state": {"method": "r²SCAN", "program": "our DFT code", "energy_above_hull_meV_per_atom": 53, "magnetic_order_without_4f_moments": "none"}, "notes_on_the_results": {"notes": ["The plasma frequency is 4.27 eV in the ab plane and 3.81 along c, with a root mean square of 4.12. On their own k-mesh, these sums have 0.41 states per eV and atom at the Fermi level.", "The resistivity times λ is 14.3 × 10⁻¹⁶ Ω m² in the ab plane and 16.6 along c, with a harmonic mean of 15.0."]}, "run_times": {"this_property": ["Our DFT code, r²SCAN single point with band energies, 12 runs (19 atoms, 175 k-points): from 16 s (bands at 44 k-points) to 93 s (bands at 598 k-points) on 16 vCPUs (AMD EPYC), summing to 10 min.", "BoltzTraP2, band interpolation and Boltzmann transport, 5 runs (19 atoms, 6 bands): from 3 s (44 irreducible k-points) to 20 s (1,794 irreducible k-points) on 4 vCPUs (AMD EPYC), summing to 39 s.", "Together these used 2.8 vCPU-hours."]}}